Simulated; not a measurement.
{"formula": "Y2CuAuO4", "space_group": "P-6m2", "property": "lattice thermal conductivity", "of": {"temperature_K": 300}, "method": {"name": "the phonons' Boltzmann equation with three-phonon, four-phonon and isotope scattering, and wave-like tunnelling between branches, on forces from r²SCAN", "program": "The DFT code, phono3py 4.13 and FourPhonon 1.3, with our own scripts for the force constants", "known_error": "In our test of r²SCAN near 300 K on 44 crystals that are bonded in three dimensions, it lay typically 13% above single crystals' measured values and 50% above polycrystals', and one in ten was off by a factor of 2."}, "notes": ["Cu and Au are ordered here on sites with like surroundings, over which a real sample may mix them at random. The conductivity is the ordered model's. Scattering by disorder is left out, so the disordered alloy's may be several times lower, above all where it mixes unlike masses.", "The conductivity is a mean over directions, for the perfect lattice as it is at 0 K, whether or not that survives to this temperature.", "The force constants were fitted to the forces in 108 randomly displaced supercells, with Born charges found by perturbation theory with r²SCAN.", "The strongest bonds set the cubic forces' share, which says little of a loosely held atom.", "The carriers' medians are weighted by the heat that each mode carries, and that of the free path needn't be the product of the other two. These medians follow whichever modes still carry the heat, so more scattering can raise them.", "Branches are counted from the lowest at each wavevector.", "The phonons' mesh has 1,445 wavevectors, and a listed mode's share of the heat is that of all its equivalent wavevectors together. The modes nearest Γ also stand for the longer waves that the mesh misses, so their shares, and those of the lowest frequencies, depend on the mesh.", "Tunnelling between branches is in the conductivity, and is left out of the shares of the heat and of the medians.", "The grains' walls are taken to scatter every phonon. The values by axis within one grain include tunnelling.", "An element's sites are numbered in the order in which the structure lists them.", "Wavevectors q are in the reciprocal axes of the conventional cell.", "The values leave out spin–orbit coupling.", "The remaining notes are on the crystal's structure and ground state.", "r²SCAN binds monovalent Cu in oxides too weakly against divalent Cu and the metal, by about 0.1 eV for each Cu atom in our test against measurement. So it makes Cu₂O unstable against CuO and Cu, though the real one is stable.", "r²SCAN puts Cu's and Ag's filled d levels too high, so such a compound's gap is typically 0.8 to 1.5 eV too narrow, and can close."], "structure": {"cell": {"a": 3.545, "c": 11.691}, "sites": [["Y", "2g", 0, 0, 0.2421], ["Cu", "1c", "1/3", "2/3", 0], ["Au", "1f", "2/3", "1/3", 0.5], ["O", "2h", "1/3", "2/3", 0.1546], ["O", "2i", "2/3", "1/3", 0.3272]], "relaxed_in": "r²SCAN", "starting_structure": "a calculated one from the Open Quantum Materials Database"}, "values": {"conductivity_W_per_m_K": 11, "conductivity_by_axis_W_per_m_K": {"a": 11, "b": 11, "c": 11}, "isotopically_pure_conductivity_W_per_m_K": 11, "conductivity_in_100_nm_grains_W_per_m_K": 6.1, "conductivity_by_axis_within_one_100_nm_grain_W_per_m_K": {"a": 6.4, "b": 6.4, "c": 5.5}, "frequency_below_which_heat_is_carried_in_100_nm_grains_cm-1": {"50%": 80, "90%": 220}, "percent_of_heat_by_the_lowest_three_branches_in_100_nm_grains": 33, "lattice_thermal_diffusivity_mm2_per_s": 5.1, "isochoric_heat_capacity_MJ_per_m3_K": 2.14, "heat_carriers": {"median_free_path_nm": 87, "median_speed_km_per_s": 2.9, "median_lifetime_ps": 32, "percent_of_heat_capacity_that_carries_half_the_heat": 1.2}, "frequency_below_which_heat_is_carried_cm-1": {"50%": 47, "90%": 182}, "percent_of_heat_by_frequency_cm-1": {"0 to 25": 9, "25 to 50": 43, "50 to 75": 15, "75 to 100": 8, "100 to 125": 5, "125 to 150": 3, "150 to 175": 5, "175 to 200": 4, "200 to 225": 2, "225 to 250": 1, "over 250": 4}, "percent_of_heat_by_branch": {"1": 20, "2": 23, "3": 7, "4": 13, "5": 11, "6": 4, "7 to 24": 23}, "modes_that_carry_the_most_heat": [{"branch": 2, "at": "q = (1/17, 0, 1/5)", "equivalent_wavevectors": 12, "frequency_cm-1": 26, "speed_km_per_s": 2.9, "lifetime_ps": 130, "percent_of_heat": 4.5}, {"branch": 2, "at": "q = (1/17, 0, 0)", "equivalent_wavevectors": 6, "frequency_cm-1": 18, "speed_km_per_s": 2.7, "lifetime_ps": 230, "percent_of_heat": 4.1}, {"branch": 2, "at": "q = (1/17, 1/17, 1/5)", "equivalent_wavevectors": 12, "frequency_cm-1": 33, "speed_km_per_s": 3.3, "lifetime_ps": 100, "percent_of_heat": 3.6}, {"branch": 1, "at": "q = (2/17, 0, 1/5)", "equivalent_wavevectors": 12, "frequency_cm-1": 34, "speed_km_per_s": 3.7, "lifetime_ps": 76, "percent_of_heat": 3.2}, {"branch": 4, "at": "q = (1/17, 0, 1/5)", "equivalent_wavevectors": 12, "frequency_cm-1": 42, "speed_km_per_s": 4.5, "lifetime_ps": 34, "percent_of_heat": 2.7}, {"branch": 1, "at": "q = (2/17, 1/17, 1/5)", "equivalent_wavevectors": 24, "frequency_cm-1": 37, "speed_km_per_s": 3.5, "lifetime_ps": 37, "percent_of_heat": 2.6}, {"branch": 5, "at": "q = (0, 0, 1/5)", "equivalent_wavevectors": 2, "frequency_cm-1": 38, "speed_km_per_s": 6.5, "lifetime_ps": 77, "percent_of_heat": 2.4}, {"branch": 1, "at": "q = (1/17, 0, 1/5)", "equivalent_wavevectors": 12, "frequency_cm-1": 20, "speed_km_per_s": 2.7, "lifetime_ps": 82, "percent_of_heat": 2.3}], "heat_capacity_weighted_anharmonic_linewidth_percent_of_frequency": 1.9, "cubic_forces_at_classical_thermal_displacements_percent_of_harmonic": 19, "four_phonon_percent_of_heat_carrying_phonons_scattering": 12, "tunnelling_percent_of_conductivity": 1}, "ground_state": {"method": "r²SCAN", "program": "dft", "energy_above_hull_meV_per_atom": 95, "magnetic_order": "none"}, "notes_on_the_results": {"notes": ["The conductivity would be 19% higher without four-phonon scattering, and 1% lower in the relaxation-time approximation.", "Our own correction for the longest sound waves, which phono3py's mesh samples poorly, gives 8% of the conductivity.", "By the fitted force constants, the lowest optical mode at Γ is 36 cm⁻¹, moving the atoms mostly perpendicular to c, with 74% of its kinetic energy on Y and 26% on O (13% on O2 and 13% on O1); and the lowest mode of the waves that double the cell, at A, is 20 cm⁻¹, moving the atoms mostly perpendicular to c, with 49% of its kinetic energy on Au, 38% on Y and 13% on O. Under 40 cm⁻¹ the fit can be off by tens of cm⁻¹, and can hide a weak instability. A mode can be low because its atoms are heavy, so these shares needn't show which atom is held most loosely.", "A separate calculation of its harmonic spectrum, by frozen waves, found no imaginary mode at its own wavevectors."]}, "run_times": {"this_property": ["Drawing of randomly displaced supercells: 1 s on 4 vCPUs (AMD EPYC).", "r²SCAN single point, 110 runs: from 7 s (24 atoms, 4 k-points) to 20 s (32 atoms, 8 k-points) on 4 vCPUs (AMD EPYC), summing to 25 min.", "r²SCAN single point, 2 runs (40 atoms, 12 k-points): 9 to 10 s each on 16 vCPUs (AMD EPYC).", "r²SCAN DFPT permittivity and Born charges with their ground state (8 atoms, 192 k-points, further k-points of its own for the field's response): 12 s on 16 vCPUs (AMD EPYC).", "phono3py and FourPhonon, phonon Boltzmann transport with three-phonon scattering and randomly sampled four-phonon processes, after a fit of force constants to given forces (8 atoms, 1,445 three-phonon q-points): 2.6 min on 16 vCPUs (AMD EPYC).", "Together these used 2.5 vCPU-hours."]}}